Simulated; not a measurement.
{"formula": "CaMg2Au4In", "space_group": "R-3m", "property": "orbital make-up of the electronic states", "method": {"name": "r²SCAN, with Löwdin's projections of the states", "program": "our DFT code", "known_error": "In our tests on 61 crystals, our DFT code and VASP agreed within 0.05 eV on a centre and 1 point on a share nine times in ten, but another choice of orbitals often changes a share by 10 to 60% of itself, and typically moves a centre by 0.1 eV, or by 0.3 for an early metal's d and 0.7 for a metal's p."}, "notes": ["Our DFT code projects the states on free atoms' orbitals, made orthogonal by Löwdin's method, and our own script averages over energy, so counts and shares are approximate.", "A shell's centre is the mean energy of the middle 80% of its filled states, over all its element's atoms, and its marks are the means around their 10% and 90% points. Its count includes its share of the bonds, so a formally empty shell has one too.", "Energies are from the Fermi level, and states are counted down to −12 eV, or −17 for In 5s and In 5p. A shell may have gaps between its marks, so its centre is a mean and needn't be a level. Weight in a distant band can pull a mark far out, and the centre too.", "Densities of states are of both spins, and are converged to about 5%, except beside narrow peaks and in dips. Those at the Fermi level are averaged over about 0.1 eV, so beside a steep edge they take in its tail.", "The empty d shell of Ca is projected on for the shares, and not for the counts.", "The d shell of Ca is wide enough to take in part of the neighbours' states, so its weight at the Fermi level can be too high.", "These states are calculated without spin–orbit coupling, which would split Au 5d and In 5p."], "caution": "Some of these results are doubtful; see the notes after them.", "values": {"filled_shells": {"Au 5d": {"electrons_per_atom": 9.8, "centre_eV": -4.86, "lower_mark_eV": -5.8, "upper_mark_eV": -3.8}, "In 5s": {"electrons_per_atom": 1.5, "centre_eV": -5.86, "lower_mark_eV": -9.0, "upper_mark_eV": -1.1}, "In 5p": {"electrons_per_atom": 2.8, "centre_eV": -3.79, "lower_mark_eV": -7.0, "upper_mark_eV": -0.5}}, "states_at_the_fermi_level_per_eV_per_atom": 0.32, "mean_states_per_eV_per_atom_in_ranges_from_the_fermi_level": {"−1.5 to 0 eV": 0.3, "−0.3 to 0 eV": 0.33, "0 to 0.3 eV": 0.31, "0 to 1.5 eV": 0.34}, "shares_at_the_fermi_level_percent": {"In 5p": 21, "Ca 3d": 16, "Au 5d": 9, "In 5s": 4, "the rest": 50}, "states_at_the_fermi_level_per_eV_per_atom_of_its_element": {"Ca 3d": 0.41, "Au 5d": 0.057, "In 5s": 0.096, "In 5p": 0.54}}, "structure": {"cell": {"a": 4.668, "c": 25.622}, "sites": [["Ca", "3a", 0, 0, 0], ["Mg", "6c", 0, 0, 0.245], ["Au", "6c", 0, 0, 0.1221], ["Au", "6c", 0, 0, 0.3901], ["In", "3b", 0, 0, 0.5]], "relaxed_in": "r²SCAN", "starting_structure": "a calculated one from the Alexandria database"}, "ground_state": {"method": "r²SCAN", "program": "our DFT code", "energy_above_hull_meV_per_atom": 97, "magnetic_order": "none"}, "notes_on_the_results": {"notes": ["Within 1.5 eV of the Fermi level the density of states, per eV and atom and averaged over about 0.1 eV, is highest (0.41) at the upper end of that range. Within 1.5 eV of the Fermi level it is lowest (0.28) at −1.20 eV.", "The rest of the states lies in shells that aren't named, such as most elements' outer s, or in no orbital, as between the atoms. At the Fermi level it is so large that the named shells are a poor description. Most metals' empty p shells aren't projected on, so their neighbours' counts and shares take in part of that weight."]}, "run_times": {"this_property": ["Our DFT code, r²SCAN single point with density of states, 2 runs (8 atoms, 9×9×9 k-mesh, 17×17×17 k-mesh for the density of states): 46 to 56 s each on 16 vCPUs (Intel Xeon).", "Of these, the runs added for the analysis of the shells (methods run: r²SCAN) used 15 vCPU-minutes.", "Of these, the runs added for the analysis of the Fermi level (methods run: r²SCAN) used 12 vCPU-minutes.", "A calculation may also rest on runs that weren't added for it."]}}